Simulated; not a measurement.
{"material": "amorphous Ge₄₄S₂₃Te₂₂Se₁₁", "family": "selector and phase-change alloys", "design": {"base": "Ge", "second": "Te", "second_percent": 22, "third": "S", "third_percent": 23, "fourth": "Se", "fourth_percent": 11}, "nominal_atomic_percent": {"Ge": 44.0, "S": 23.0, "Se": 11.0, "Te": 22.0}, "method": "One cell of this glass, which learned potentials quenched from the melt and DFT then relaxed. One cell's values scatter about the glass's. The melts were cooled under a load, which was chosen to bring six trial glasses near their measured densities. So fast a quench leaves more disorder than a real glass has, and the composition may really crystallise or unmix. VASP then calculated the cells in r²SCAN+rVV10 at one k-point, without spin. A cell counts as relaxed if no force is over 0.15 eV/Å. A learned potential proposes how the ions follow a strain or a field, and directions in which it slides are pinned. That can leave one cell's modulus a fifth too high. The moduli are Voigt's averages, an upper bound. Neighbours are counted within 0.4 Å of the sum of their covalent radii but not across four-membered rings, and their means are over the atoms. The mean bond length averages each kind of bond's median. The formation energy is from the elements' crystals and molecules, whose runs had their own cutoff and k-meshes, with no correction. The electrons' responses are plain r²SCAN's. The spectrum is of independent electrons on a finer mesh, with the empty bands raised by HSE06's shift. Tauc's line is fitted where α is 100,000 to 400,000 per cm. The index is at 1550 nm, from that spectrum alone. The index leaves out the defects' absorption, below the Tauc gap or under 0.25 eV in r²SCAN. A nearly gapless cell's index can be a fifth from the others'.", "check_against_measurements": {"summary": "Against measurements on chalcogenide films and glasses, this method's mean error, and its root-mean-square error in a change, were: density 3% low and 4% (32 cases, and 1 with no value); Young's modulus 14% low and 20% (32 cases); index 7% high and 11% (18 cases); dielectric constant κ 4% high and 24% (8 cases, and 2 with no value); Tauc gap 22% low and 29% (27 cases). Over amorphous materials of all sorts, they were 1% high and 2% for 50 bond lengths, and 1% high and 13% for 53 coordination numbers. Between like materials the Tauc gap did no better than predicting no change. There were too few cases to judge dielectric constant κ. No formation energy or thermal conductivity was compared.", "properties": {"density": {"bar": "met", "least_change_taken_as_resolved": "10%"}, "Young's modulus": {"bar": "missed, with an error in a change of 20%, against a bar of 13% and 44% for predicting no change", "least_change_taken_as_resolved": "22%"}, "refractive index": {"bar": "missed, with an error in a change of 11%, against a bar of 3.5% and 22% for predicting no change", "least_change_taken_as_resolved": "13%"}, "mean bond length": {"bar": "missed, with an error in a change of 2.7% among films, against a bar of 2% and 22% for predicting no change", "least_change_taken_as_resolved": "4%"}, "mean coordination number": {"bar": "missed, with an error in a change of 13% (15% among films), against a bar of 10% and 69% for predicting no change", "least_change_taken_as_resolved": "17%"}}, "failed": {"Tauc gap, between like materials": "an error in a change of 29%, against a bar of 9% and 24% for predicting no change"}}, "atoms_in_the_cell": {"Ge": 44, "S": 23, "Se": 11, "Te": 22}, "density_g_per_cm3": 4.528, "youngs_modulus_gpa": 28.453, "mean_coordination": 2.82, "mean_bond_length_angstrom": 2.492, "formation_energy_ev_per_atom": -0.103, "bulk_modulus_gpa": 21.47, "shear_modulus_gpa": 11.122, "failures": [], "structure_from_the_learned_potential": {"cubic_cell_side_angstrom": 14.104, "positions_angstrom": {"Ge": [[1.276, 3.309, 9.149], [3.551, 7.992, 8.662], [6.224, 1.153, 10.404], [10.615, 4.424, 2.567], [0.549, 1.482, 1.948], [10.478, 10.598, 5.748], [1.135, 7.138, 10.032], [4.47, 12.731, 12.545], [4.677, 9.942, 1.748], [5.603, 4.268, 6.449], [3.938, 11.734, 8.996], [2.272, 4.326, 2.084], [10.025, 13.183, 10.813], [7.121, 3.528, 10.319], [8.937, 6.504, 13.938], [5.075, 7.644, 4.891], [11.486, 0.111, 5.636], [10.992, 5.683, 5.831], [11.389, 8.623, 12.843], [7.811, 13.932, 11.866], [11.063, 0.989, 1.59], [8.608, 2.774, 7.197], [6.03, 8.736, 8.366], [4.195, 7.472, 1.17], [9.085, 2.895, 13.234], [14.032, 11.696, 5.608], [1.405, 1.028, 4.195], [6.464, 7.146, 11.482], [13.972, 12.881, 7.913], [12.243, 5.069, 9.415], [6.986, 13.413, 2.76], [11.601, 10.252, 10.925], [12.177, 9.254, 7.068], [5.207, 0.909, 8.111], [4.177, 1.778, 0.934], [13.425, 8.035, 0.213], [12.818, 8.151, 3.229], [8.735, 7.779, 3.358], [11.014, 0.756, 9.174], [3.25, 7.088, 12.887], [6.538, 0.38, 6.009], [6.238, 11.066, 5.146], [11.265, 11.504, 0.334], [13.98, 5.027, 12.453]], "S": [[7.141, 7.761, 13.546], [5.864, 4.957, 11.475], [11.6, 12.997, 7.752], [13.101, 6.701, 10.966], [3.702, 4.036, 0.43], [4.625, 8.385, 11.569], [3.228, 11.515, 11.106], [7.298, 2.456, 5.361], [13.046, 14.096, 1.627], [2.04, 0.833, 0.456], [12.004, 12.045, 4.54], [10.418, 2.07, 3.36], [7.645, 1.266, 13.641], [10.234, 6.756, 12.163], [7.486, 4.479, 8.229], [10.746, 8.887, 4.132], [7.653, 7.809, 9.722], [6.646, 12.138, 12.553], [0.156, 3.656, 1.591], [10.145, 7.182, 1.549], [9.795, 10.02, 13.746], [4.254, 2.898, 7.696], [8.157, 4.467, 0.419]], "Se": [[11.314, 2.362, 13.769], [9.038, 5.406, 4.482], [9.497, 10.975, 10.022], [9.411, 3.517, 10.978], [9.769, 13.106, 1.272], [5.018, 13.563, 4.42], [8.623, 0.739, 8.376], [10.93, 7.243, 7.654], [3.187, 13.786, 8.07], [7.042, 8.385, 6.113], [2.76, 10.146, 7.704]], "Te": [[3.723, 9.823, 4.229], [4.077, 1.186, 11.984], [6.451, 11.388, 8.488], [0.195, 8.984, 5.467], [1.769, 12.547, 3.965], [14.098, 1.33, 6.331], [13.279, 2.87, 10.875], [0.296, 5.426, 7.791], [12.274, 12.56, 12.194], [8.497, 13.059, 5.074], [13.436, 10.541, 1.352], [7.145, 10.624, 2.435], [11.094, 3.309, 6.977], [1.983, 6.872, 2.547], [3.411, 6.416, 6.426], [5.863, 6.206, 2.842], [12.875, 5.369, 4.137], [13.579, 9.99, 9.197], [1.339, 8.881, 12.652], [3.412, 12.071, 0.779], [2.358, 4.95, 11.256], [3.402, 2.724, 3.914]]}}, "structure_relaxed_by_dft": {"cubic_cell_side_angstrom": 14.079, "positions_angstrom": {"Ge": [[1.238, 3.17, 8.973], [3.529, 7.997, 8.724], [6.195, 1.281, 10.402], [10.582, 4.463, 2.521], [0.47, 1.468, 1.986], [10.454, 10.516, 5.778], [1.036, 7.179, 9.979], [4.517, 12.69, 12.545], [4.843, 9.878, 1.734], [5.562, 4.362, 6.447], [3.917, 11.753, 8.999], [2.217, 4.32, 2.001], [9.999, 13.238, 10.758], [7.148, 3.631, 10.314], [8.958, 6.554, 13.936], [5.085, 7.614, 4.881], [11.508, 0.034, 5.496], [10.946, 5.663, 5.84], [11.338, 8.639, 12.813], [7.781, 14.008, 11.821], [10.924, 1.05, 1.608], [8.573, 2.857, 7.134], [6.036, 8.74, 8.355], [4.371, 7.395, 1.066], [9.113, 2.933, 13.213], [14.064, 11.616, 5.635], [1.428, 1.029, 4.186], [6.496, 7.239, 11.499], [13.922, 12.858, 7.907], [12.145, 4.963, 9.49], [7.203, 13.471, 2.842], [11.508, 10.26, 10.921], [12.126, 9.183, 7.15], [5.133, 0.994, 8.128], [3.993, 1.692, 0.853], [13.397, 7.964, 0.121], [12.914, 8.104, 3.295], [8.784, 7.809, 3.32], [10.957, 0.861, 9.099], [3.245, 6.885, 12.787], [6.516, 0.386, 6.084], [6.197, 11.148, 5.067], [11.225, 11.507, 0.352], [0.265, 4.778, 12.345]], "S": [[7.156, 7.836, 13.588], [6.034, 5.019, 11.65], [11.541, 13.032, 7.669], [13.144, 6.478, 11.069], [3.515, 3.94, 0.262], [4.618, 8.389, 11.553], [3.271, 11.476, 11.123], [7.148, 2.49, 5.38], [12.849, 0.018, 1.999], [1.819, 0.75, 0.398], [12.032, 11.882, 4.564], [10.017, 2.164, 3.241], [7.618, 1.342, 13.619], [10.173, 6.774, 12.099], [7.467, 4.579, 8.231], [10.811, 8.727, 4.283], [7.687, 7.844, 9.722], [6.7, 12.153, 12.476], [0.072, 3.635, 1.594], [10.239, 7.228, 1.53], [9.743, 10.031, 13.739], [4.195, 2.985, 7.703], [8.212, 4.507, 0.456]], "Se": [[11.343, 2.326, 13.721], [9.009, 5.39, 4.431], [9.435, 11.014, 10.021], [9.456, 3.503, 10.951], [9.673, 13.118, 1.22], [5.081, 13.517, 4.378], [8.529, 0.859, 8.391], [10.892, 7.167, 7.743], [3.114, 13.829, 8.154], [7.053, 8.27, 6.157], [2.689, 10.169, 7.769]], "Te": [[3.749, 9.784, 4.177], [4.008, 1.154, 11.973], [6.41, 11.437, 8.428], [0.243, 8.891, 5.634], [1.699, 12.515, 3.848], [0.021, 1.249, 6.354], [13.354, 2.683, 10.818], [0.066, 5.243, 7.671], [12.221, 12.566, 12.17], [8.539, 13.015, 5.232], [13.36, 10.454, 1.361], [7.289, 10.71, 2.453], [11.116, 3.246, 6.905], [2.014, 6.866, 2.389], [3.366, 6.417, 6.434], [5.936, 6.147, 2.86], [12.867, 5.342, 4.177], [13.493, 9.967, 9.263], [1.325, 8.78, 12.5], [3.487, 11.986, 0.789], [2.549, 4.934, 10.767], [3.398, 2.749, 3.862]]}}, "run_times": ["melt and quench on a learned NEP in LAMMPS, and an anneal on PET-MAD-S 1.6, 6 runs (100 atoms): 1,061 to 1,285 s each on 4 vCPUs (AMD EPYC).", "r²SCAN+rVV10 relaxation in VASP, 6 runs (100 atoms): 367 to 981 s each on 16 vCPUs (AMD EPYC, Intel Xeon).", "r²SCAN response to a field in VASP, with no result: 70 s on 16 vCPUs (AMD EPYC).", "r²SCAN+rVV10 elastic constants in VASP, 6 runs (100 atoms): 607 to 1,147 s each on 16 vCPUs (AMD EPYC, Intel Xeon).", "HSE06 levels in VASP, 4 runs (100 atoms): 148 to 304 s each on 16 vCPUs (AMD EPYC, Intel Xeon).", "r²SCAN optical spectrum in VASP, 4 runs (100 atoms): 349 to 704 s each on 16 vCPUs (AMD EPYC, Intel Xeon).", "r²SCAN response to a field in VASP, 3 runs (100 atoms): 2,184 to 3,072 s each on 16 vCPUs (AMD EPYC, Intel Xeon).", "r²SCAN+rVV10 force constants in VASP, 3 runs (100 atoms): 460 to 693 s each on 16 vCPUs (AMD EPYC, Intel Xeon)."]}